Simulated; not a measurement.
{"formula": "CuAlCl4", "space_group": "P-42c", "property": "point defect", "of": {"defect": "interstitial H"}, "method": {"name": "HSE06 supercell at one k-point, with the atoms held where r²SCAN left them after a search in PBEsol, and corrected for its size", "program": "VASP 6.6.1, with our DFT code for the band gap and the permittivities, and pydefect 0.10.1 for the correction", "known_error": "Hydrogen's levels were 0.09 eV from measured ones on average in eight semiconductors, though in wide gaps it came out deep where a shallow state is also seen."}, "notes": ["Charges from +1 to −1 were calculated, in a supercell of 48 atoms whose images lie 10.9 Å apart. There, at one mean-value k-point, away from Γ, VASP relaxed eleven defect structures with PBEsol, and then, with r²SCAN, the best at each charge that the defect held. A relaxation stops, often at its first step in the second functional, once it is predicted to gain under 4 meV more in the first or 8 meV in the second, and that gain is counted. One that runs out of steps may have up to 50 meV left. The size correction (after Kumagai and Oba) uses a static permittivity of 4.1 to 5.4 by axis.", "Only its likeliest places were calculated, so a lower one may have been missed. Only the nearest neighbours are listed, so longer bonds may be left out.", "The remaining notes are on the crystal's structure and ground state.", "r²SCAN puts Cu's and Ag's filled d levels too high, so such a compound's gap is typically 1 to 2 eV too narrow, and can close."], "caution": "Some of these results are doubtful; see the notes after them.", "structure": {"cell": {"a": 5.432, "c": 10.016}, "sites": [["Cu", "2e", 0, 0, 0], ["Al", "2b", 0.5, 0, 0.25], ["Cl", "8n", 0.2329, 0.2711, 0.6278]], "relaxed_in": "r²SCAN", "starting_structure": "a calculated one from the Materials Project"}, "values": {"host_band_gap_eV": 4.49, "stable_charges": [1, 0, -1], "transition_levels": [{"charges": "+1/0", "above_valence_band_eV": 1.49, "below_conduction_band_eV": 3.0}, {"charges": "0/-1", "above_valence_band_eV": 2.05, "below_conduction_band_eV": 2.44}]}, "ground_state": {"method": "r²SCAN", "program": "our DFT code", "energy_above_hull_meV_per_atom": 0, "magnetic_order": "none"}, "notes_on_the_results": {"notes": ["VASP then ran HSE06 on three of the defect's structures and on the perfect cell, with the atoms held. Those are the states that were stable in r²SCAN or might become so, and the hybrid hasn't tested any other charge. The valence-band top is the perfect cell's highest level, moved by r²SCAN's step from its k-point to the true top, and the gap of 4.5 eV is HSE06's by our DFT code.", "As the Fermi level rises through the gap, the defect's charge goes from +1 to 0, then −1. (+1/0) lies 1.49 eV above the valence-band top and 3.00 eV below the conduction-band bottom. (0/−1) lies 2.05 eV above the valence-band top and 2.44 eV below the conduction-band bottom.", "Counting from the valence-band top, the study from r²SCAN's energies, in the same gap, has (+1/0) at 1.20 eV; (0/−1) at 2.21 eV.", "At a charge of +1, it has 1 Cl at 1.45 Å, and one Cu atom has moved 0.8 Å away from it. At a charge of 0, with one unpaired electron and 59% of the atoms' spin on one Cu, it has 1 Cu at 1.55 Å and 1 Al at 1.85 Å. At a charge of −1, it has 1 Cu at 1.59 Å and 1 Al at 1.66 Å.", "HSE06 often makes so wide a gap too narrow, by a few tenths of an eV or, in the widest, by over 2 eV, so levels may lie further from one edge or both than is given, and one just inside the true gap may be missed."]}, "run_times": {"this_property": ["Our DFT code, r²SCAN single point (12 atoms, 36 k-points): 6 s on 4 vCPUs (Intel Xeon 6975P-C).", "Our DFT code, HSE06 single point with band energies (12 atoms, 18 k-points, bands at 1 k-point): 29 s on 16 vCPUs (AMD EPYC).", "Our DFT code, r²SCAN single point with band energies (12 atoms, 64 k-points, bands at 4 k-points): 13 s on 4 vCPUs (AMD EPYC).", "Our DFT code, r²SCAN DFPT Γ-point phonons, permittivity and Born charges with their ground state (12 atoms, 36 k-points, further k-points of its own for the field's response): 62 s on 4 vCPUs (Intel Xeon 6975P-C).", "pydefect, finite-size charge corrections, 13 runs: 1 to 4 s each on 4 vCPUs, summing to 29 s.", "Its runs, timed or not, include those on the perfect crystal, and the semilocal search for the defect's structures."]}}